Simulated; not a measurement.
{"formula": "Rb8I3BrCl4", "space_group": "R-3m", "property": "effective masses", "method": {"name": "r²SCAN+rVV10 without spin–orbit coupling or phonons, as the bare bands' conductivity masses, averaged over each edge's carriers at 300 K", "program": "The DFT code and BoltzTraP2 26.3.1", "known_error": "We have no test on bands as narrow as its holes', whose masses depend strongly on the functional, and whose real carriers often hop as small polarons, while in our tests the electrons' masses of 12 semiconductors were 8% off HSE06's."}, "notes": ["A carrier's mass is the harmonic mean over directions.", "The distance to the next band is the least at one k-point, among the states within 0.1 eV of the edge.", "Spin–orbit coupling on its heavy atoms can change the masses markedly.", "Spin–orbit coupling splits a degenerate valence top, and can make the holes' density-of-states mass lighter.", "Values are capped at 50 mₑ. A heavier mass is only rough, and the interpolation's noise can make it far too light.", "The calculated cell is nearly 4 copies of a smaller one. That folds the bands, so the next band can be the same one, brought from another wavevector.", "The remaining notes are on the crystal's structure and ground state.", "The gap of a halide in r²SCAN+rVV10 is typically 25 to 35% too narrow, by our tests.", "With spin–orbit coupling a gap in r²SCAN+rVV10 is usually too narrow, so it needn't be nearer the real one than the gap without."], "values": {"electron_mass_mₑ": 0.4, "electron_masses_by_direction_mₑ": {"in the ab plane": 0.41, "along c": 0.38}, "electron_density_of_states_mass_mₑ": 0.39, "effective_density_of_conduction_states_at_300_K_per_cm3": 6.1e+18, "distance_to_the_next_conduction_band_eV": 0.85, "hole_mass_mₑ": 4.7, "hole_masses_by_direction_mₑ": {"in the ab plane": 3.2, "along c": "over 50"}, "hole_density_of_states_mass_mₑ": 7.6, "effective_density_of_valence_states_at_300_K_per_cm3": 5.2e+20, "distance_to_the_next_valence_band_eV": 0.0}, "structure": {"cell": {"a": 9.696, "c": 23.849}, "sites": [["Rb", "6c", 0, 0, 0.2603], ["Rb", "18h", 0.1628, 0.8372, 0.5913], ["I", "9d", 0.5, 0, 0.5], ["Br", "3b", 0, 0, 0.5], ["Cl", "3a", 0, 0, 0], ["Cl", "9e", 0.5, 0, 0]], "relaxed_in": "r²SCAN+rVV10", "starting_structure": "a calculated one from the Alexandria database"}, "ground_state": {"method": "r²SCAN+rVV10", "program": "dft", "energy_above_hull_meV_per_atom": 18, "magnetic_order": "none"}, "notes_on_the_results": {"notes": ["Holes: 3.23 mₑ in the ab plane and 60 along c, with a harmonic mean of 4.71. Their density-of-states mass, with all bands and valleys, is 7.57 mₑ. Two bands meet at the edge, to within 5 meV."]}, "run_times": {"this_property": ["r²SCAN+rVV10 single point with band energies, 5 runs (16 atoms, 16 k-points): from 11 s (bands at 16 k-points) to 99 s (bands at 320 k-points) on 16 vCPUs (Intel Xeon), summing to 3.3 min.", "BoltzTraP2, band interpolation and Boltzmann transport (16 atoms, 9 bands, 128 irreducible k-points): 5 s on 4 vCPUs (Intel Xeon).", "Together these used 53 vCPU-minutes."]}}